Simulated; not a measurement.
{"series": "Knocking H, kicked with any ligands of its own, off AlN, along the normal", "what_changes": "the face and its ending, and with them the slab", "about": "These values are gathered from the members' own records, and the series may have further members that aren't given here. A pair of members is compared in the methods that have both. The methods disagree on it if two put it in opposite orders, each by more than any stated margin, and it's otherwise too close to tell if one is within that margin. Signs are counted likewise. A percentage is null where the mean size is within the margin. Agreement between methods doesn't show that they're right.", "quantities": [{"quantity": "the least kick that takes it off, in eV", "methods_and_checks": ["Molecular dynamics in r²SCAN in VASP, on few k-points, with each threshold found to within 3%. Where surfaces are compared, each has one site, chosen for its few bonds to the host, and beside a foreign atom if any is. It needn't be the easiest site. A group's atoms all get the same velocity, and the threshold for a recoil of just one of them could be quite different. A sample was searched again in other functionals. Three thresholds in r²SCAN were checked against electron-beam damage. A threshold's largest part is the energy to free an atom, which was checked by 24 elements' cohesive energies, without zero-point or spin–orbit terms. In r²SCAN those are a mean of 0.36 eV (6%) off, and the differences between elements 0.51 eV (25%), of which 94% have the right sign. The three thresholds meet the marks that were set beforehand, and those differences miss theirs, of 20%. Neither check has a surface of this sort, so it's unchecked."], "members": [{"member": "AlN(0001), with NH₂ on three in four of the top Al atoms and NH₃ on the rest: H from atom 116, with 1 bond to N", "r²SCAN": 5.59}, {"member": "AlN(0001), with OH on three in four of the top Al atoms and H₂O on the rest: H from atom 107, with 1 bond to O", "r²SCAN": 6.04}, {"member": "AlN(10-10), with one F on each top Al and one H on each top N: H from atom 102, with 1 bond to N", "r²SCAN": 5.36}, {"member": "AlN(10-10), with one NH₂ on each top Al and one H on each top N: H from atom 98, with 1 bond to N", "r²SCAN": 5.37}, {"member": "AlN(10-10), with one OH on each top Al and one H on each top N: H from atom 97, with 1 bond to O", "r²SCAN": 6.25}]}, {"quantity": "the frozen removal energy, in eV", "methods_and_checks": ["In VASP, on few k-points. The energy to take the kicked atoms far away with every atom frozen, theirs and the slab's, as single points on the r²SCAN structure. The slab and the free atoms are each neutral, and each the lowest that a few starting spins led to. The other methods start from r²SCAN's electronic states, and only rVV10 has long-range dispersion. Nothing relaxes, so it's more than a desorption energy. It can't be measured."], "members": [{"member": "AlN(0001), with NH₂ on three in four of the top Al atoms and NH₃ on the rest: H from atom 116, with 1 bond to N", "r²SCAN": 4.96, "r²SCAN+rVV10": 4.99, "PBEsol": 5.25, "RPBE": 4.81, "HSE06": 5.02}, {"member": "AlN(0001), with OH on three in four of the top Al atoms and H₂O on the rest: H from atom 107, with 1 bond to O", "r²SCAN": 5.34, "r²SCAN+rVV10": 5.37, "PBEsol": 5.61, "RPBE": 5.13, "HSE06": 5.35}, {"member": "AlN(10-10), with one F on each top Al and one H on each top N: H from atom 102, with 1 bond to N", "r²SCAN": 5.18, "r²SCAN+rVV10": 5.21, "PBEsol": 5.41, "RPBE": 4.98, "HSE06": 5.25}, {"member": "AlN(10-10), with one NH₂ on each top Al and one H on each top N: H from atom 98, with 1 bond to N", "r²SCAN": 4.99, "r²SCAN+rVV10": 5.01, "PBEsol": 5.29, "RPBE": 4.88, "HSE06": 5.03}, {"member": "AlN(10-10), with one OH on each top Al and one H on each top N: H from atom 97, with 1 bond to O", "r²SCAN": 5.51, "r²SCAN+rVV10": 5.54, "PBEsol": 5.81, "RPBE": 5.34, "HSE06": 5.52}], "agreement": {"margin": 0.1, "all methods": {"on_each_member's_sign": {"agree": 5, "disagree": 0}, "on_each_pair's_order": {"agree": 7, "disagree": 0, "too_close_to_tell": 3}}, "r²SCAN+rVV10 against r²SCAN": {"on_each_member's_sign": {"agree": 5, "disagree": 0}, "on_each_pair's_order": {"agree": 9, "disagree": 0, "too_close_to_tell": 1}, "mean_difference": 0.028, "mean_absolute_difference_as_percent_of_the_mean_size": 0.5, "mean_absolute_difference_in_changes_between_members_as_percent_of_their_mean_size": 1.4}, "PBEsol against r²SCAN": {"on_each_member's_sign": {"agree": 5, "disagree": 0}, "on_each_pair's_order": {"agree": 9, "disagree": 0, "too_close_to_tell": 1}, "mean_difference": 0.278, "mean_absolute_difference_as_percent_of_the_mean_size": 5.4, "mean_absolute_difference_in_changes_between_members_as_percent_of_their_mean_size": 11.7}, "RPBE against r²SCAN": {"on_each_member's_sign": {"agree": 5, "disagree": 0}, "on_each_pair's_order": {"agree": 8, "disagree": 0, "too_close_to_tell": 2}, "mean_difference": -0.168, "mean_absolute_difference_as_percent_of_the_mean_size": 3.2, "mean_absolute_difference_in_changes_between_members_as_percent_of_their_mean_size": 17.2}, "HSE06 against r²SCAN": {"on_each_member's_sign": {"agree": 5, "disagree": 0}, "on_each_pair's_order": {"agree": 8, "disagree": 0, "too_close_to_tell": 2}, "mean_difference": 0.038, "mean_absolute_difference_as_percent_of_the_mean_size": 0.7, "mean_absolute_difference_in_changes_between_members_as_percent_of_their_mean_size": 11.7}}}]}